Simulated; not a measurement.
{"formula": "Na", "space_group": "Im-3m", "property": "relaxed structure and formation energy", "method": {"name": "r²SCAN", "program": "dft", "known_error": "On elements in our tests, it missed measured volumes by 1.5% on average. Its competing phases and elements may have used any of our builds. Put on one zero, their energies agreed within 0.13 meV per atom in nine of ten, but about one magnetic run in fifty ended in another state."}, "notes": ["The hull is built from a list of measured and predicted phases of these elements, in the same method. Most of those were relaxed by a learned potential and then loosely by DFT, which in a few left the potential's cell as it was.", "The states at the Fermi level are averaged over about 0.1 eV.", "The formation energy is relative to bcc Na."], "values": {"formation_energy_eV_per_atom": 0.0, "energy_above_hull_meV_per_atom": 0, "cohesive_energy_eV_per_atom": 1.08, "band_gap_eV": 0.0, "states_at_fermi_level_per_eV_per_atom": 0.45, "unenhanced_sommerfeld_coefficient_mJ_per_K2_per_mol_of_atoms": 1.05, "density_g_per_cm3": 1.01, "volume_Å3_per_atom": 37.68, "magnetic_order": "none", "dimensions_of_bonding": 3, "is_polar": false, "nearest_neighbours_Å": {"Na–Na": 3.66}, "neighbours": {"Na": "8 Na at 3.66 Å [cube]"}}, "measured": ["Measured at 78 K: a = 4.235 Å (Barrett, Acta Crystallographica, 1956; COD 9011002). The relaxed volume is 0.8% smaller.", "The measured cohesive energy is 1.12 eV per atom, with the zero-point energy taken out (quoted by Jana and Śmiga, arXiv:2611.38481, 2026).", "The measured bulk modulus is 6.7 GPa, from single-crystal elastic constants (assessed by Chen and Sundman, Acta Materialia, 2001).", "The measured isotropic shear modulus is 2.1 GPa, a Voigt–Reuss–Hill average, from single-crystal elastic constants (assessed by Chen and Sundman, Acta Materialia, 2001).", "The measured isotropic Poisson's ratio is 0.361, a Voigt–Reuss–Hill average, from single-crystal elastic constants (assessed by Chen and Sundman, Acta Materialia, 2001).", "The measured Debye temperature is about 152 K, from the low-temperature heat capacity, on a sample partly transformed to the h.c.p. phase (Filby and Martin, Proceedings of the Royal Society of London, Series A, 1963).", "The measured melting point is 371 K (quoted by Borchert et al., Inorganic Chemistry, 2026).", "The measured heat capacity is 28.2 J/(K·mol of atoms), at 298 K (quoted by the CRC Handbook of Chemistry and Physics, 2000).", "The measured standard entropy is 51.3 J/(K·mol of atoms), at 298 K (quoted by the CRC Handbook of Chemistry and Physics, 2000).", "The measured linear thermal expansion is 68.8 × 10⁻⁶/K, at 293 K (assessed by Corruccini and Gniewek, NBS Monograph 29, 1961).", "The measured Grüneisen parameter is 1.24, at 295 K, from piston-displacement equations of state (Anderson and Swenson, Physical Review B, 1983).", "The measured resistivity is 4.77 μΩ cm, at 293 K (quoted by Wikipedia).", "The measured plasma energy is 5.7 eV, by fitting optical data (quoted by Prandini et al., arXiv:1906.06942, 2019).", "The measured work function is 2.75 eV, on a polycrystal (quoted by Sheekhoon et al., arXiv:2602.15426, 2026).", "The measured change of volume on melting is 2.7% (quoted by Burakovsky et al., arXiv:cond-mat/0004011, 2000).", "The measured mean surface energy is 0.234 J/m², estimated from the liquid's surface energy at the melting point (quoted by Seymour et al., ChemSusChem, 2023).", "The measured elastic constants are C₁₁ = 7.69 GPa, C₁₂ = 6.47 GPa and C₄₄ = 4.31 GPa, at room temperature, on a single crystal (quoted by Yousefpour and Bhattacharya, arXiv:2612.09144, 2026).", "A measured cohesive energy includes spin–orbit coupling, which usually lowers it, and which matters only with heavier elements. Zero-point motion, which a calculated one leaves out, lowers it too, unless that has been taken out.", "Measured: Sommerfeld coefficient 1.38 mJ/(K²·mol of atoms) (bcc).", "Measured: band gap 0 eV (bcc, a metal, no gap).", "Measured: cohesive energy 1.1 eV per atom (approximate value).", "Measured: cohesive energy 1.11 eV per atom (bcc).", "Measured: density 0.97 g/cm³ (bcc).", "Measured: density 0.971 g/cm³ (at STP).", "Measured: density 0.971 g/cm³ (293 K).", "Measured: volume 37.71 Å³/atom (5 K, diffraction).", "Measured: volume 39.49 Å³/atom (293 K, diffraction).", "Measured: volume 37.98 Å³/atom (78 K, diffraction)."], "structure": {"cell": {"a": 4.224}, "sites": [["Na", "2a", 0, 0, 0]], "relaxed_in": "r²SCAN", "before_relaxation": {"source": "a calculated one from the Materials Project", "space_group": "I-43d", "cell": {"a": 8.466}, "sites": [["Na", "16c", 0.0243, 0.0243, 0.0243]]}}, "notes_on_the_results": {"notes": ["DFT reaches this structure both by itself and after a learned potential has taken the relaxation's first steps. No distortion of lower symmetry was looked for, except any that an order of spins or orbitals brings, so the crystal may be unstable against one.", "The crystal's relaxation began in space group I-43d with 8 atoms in the primitive cell, and ended within 0.03 Å of the higher symmetry of space group Im-3m.", "Another structure of this formula, one from the Materials Project in space group P6_3/mmc, is level with the crystal, and has nearly the same volume.", "The relaxed crystal is itself among the listed phases, one from the Materials Project, and the Materials Project or the COD lists a sample in its space group.", "No moments survive from a start with parallel spins."]}, "run_times": {"relaxation_and_ground_state": ["The learned potential PET-MAD, first guess at the structure, which DFT may not use (8 atoms): 12 s on 4 vCPUs (Intel Xeon).", "r²SCAN single point, 3 runs (spin-polarised): from 3 s (1 atom, 7×7×7 k-mesh) to 19 s (8 atoms, 32 k-points) on 4 vCPUs, summing to 34 s.", "r²SCAN relaxation, 7 runs: from 4 s (1 atom, 14×14×14 k-mesh, 2 steps) to 14 s (8 atoms, 5×5×5 k-mesh, 6 steps) on 4 vCPUs, summing to 59 s.", "r²SCAN relaxation (8 atoms, 7×7×7 k-mesh, 4 steps): 11 s on 16 vCPUs (Intel Xeon).", "r²SCAN single point with band energies (1 atom, 11×11×11 k-mesh, bands at 198 k-points): 4 s on 4 vCPUs (Intel Xeon).", "Together these used 10 vCPU-minutes."]}}